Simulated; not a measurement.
{"material": "amorphous As₅Te₈₁Se₁₄", "family": "infrared chalcogenide glasses", "design": {"base": "Te", "second": "Se", "second_percent": 14, "third": "As", "third_percent": 5, "fourth": null, "fourth_percent": 0}, "nominal_atomic_percent": {"As": 5.0, "Se": 14.0, "Te": 81.0}, "method": "One cell of this glass. A learned potential (a NEP) made a melt of about 100 atoms at 1400 K. The DFT code then cooled it on r²SCAN+rVV10's own forces, from 1200 to 300 K at 14 K/ps under 0.3 GPa, at Γ, with large-core PAW datasets, a cutoff of 300 eV, a smearing of 0.15 eV, steps of 10 fs and a loose convergence of the electrons. It then relaxed the atoms and the volume at 0 K, with its usual datasets. One cell's values scatter about the glass's. The load was chosen to bring six trial glasses near their measured densities when a learned potential cooled them. So fast a quench leaves more disorder than a real glass has, and the composition may really crystallise or unmix. The DFT code calculated the cells in r²SCAN+rVV10 at Γ, without spin. A cell counts as relaxed if no force is over 0.15 eV/Å. A learned potential proposes how the ions follow a strain or a field, and directions in which it slides are pinned. That can leave one cell's modulus a fifth too high. The moduli are Voigt's averages, an upper bound. Neighbours are counted within 0.4 Å of the sum of their covalent radii but not across four-membered rings, and their means are over the atoms. The mean bond length averages each kind of bond's median. The formation energy is from the elements' crystals, in the same build and at the same cutoff but on their own k-meshes, with no correction. The electrons' responses are plain r²SCAN's. ε∞ and the Born charges are by perturbation theory, on a shifted 2×2×2 mesh. The spectrum is the DFT code's, of independent electrons on a 2×2×2 mesh, with the empty bands raised by HSE06's shift. Tauc's line is fitted where α is 100,000 to 400,000 per cm. The index is at 1550 nm, from that spectrum alone. The index leaves out the defects' absorption, below the Tauc gap or under 0.25 eV in r²SCAN. From that cut up to the foot of the range of Tauc's fit, or to 0.2 eV above the cut if that is higher, ε₂ is capped by a curve of Tauc's form, (1 − cut/E)², which is scaled to meet the spectrum there, so that ε₂ falls to zero with no step. That shape is a choice. The cut, and the share of ε₂ that the cap keeps, are the whole glass's. A nearly gapless cell's index can be a fifth from the others'. In plain r²SCAN this cell's gap is 0.75 eV at Γ, but 0.55 eV on the spectrum's mesh, so a gap at Γ overstates its band gap.", "check_against_measurements": "None of these values has been checked against measurements.", "atoms_in_the_cell": {"As": 4, "Se": 14, "Te": 80}, "density_g_per_cm3": 5.387, "youngs_modulus_gpa": null, "mean_coordination": 2.163, "mean_bond_length_angstrom": 2.714, "formation_energy_ev_per_atom": 0.103, "static_dielectric_constant": 20.898, "refractive_index": 3.923, "tauc_gap_ev": 0.808, "bulk_modulus_gpa": null, "shear_modulus_gpa": null, "electronic_dielectric_constant": 13.951, "hse06_gap_between_levels_at_gamma_ev": 1.095, "failures": [], "structure_relaxed_by_dft": {"cubic_cell_side_angstrom": 15.297, "positions_angstrom": {"As": [[7.727, 4.746, 14.918], [3.796, 0.028, 0.648], [12.006, 4.936, 0.715], [4.375, 12.77, 4.507]], "Se": [[6.255, 7.663, 4.393], [5.218, 10.118, 10.513], [2.503, 12.475, 6.018], [4.911, 9.199, 15.126], [14.489, 13.716, 5.261], [5.61, 0.593, 2.07], [15.201, 1.921, 9.434], [10.393, 6.768, 0.368], [9.113, 14.077, 6.454], [10.964, 2.89, 15.05], [13.328, 8.626, 8.3], [7.077, 6.323, 1.328], [2.923, 4.2, 11.656], [7.222, 4.144, 11.462]], "Te": [[8.468, 9.993, 2.475], [6.309, 11.446, 5.83], [14.553, 2.824, 0.619], [4.375, 7.859, 11.332], [6.933, 15.193, 13.349], [10.266, 7.593, 13.21], [0.568, 8.612, 1.566], [13.693, 2.607, 6.679], [1.4, 1.768, 5.449], [1.403, 9.521, 8.908], [6.542, 12.649, 1.47], [11.386, 15.276, 6.568], [2.14, 6.89, 8.445], [13.121, 8.83, 10.806], [9.199, 9.803, 7.891], [13.469, 5.247, 13.884], [8.325, 3.035, 4.508], [12.135, 8.965, 4.917], [10.957, 13.716, 9.311], [14.007, 8.056, 14.089], [2.31, 14.762, 2.706], [8.358, 7.315, 5.759], [10.441, 4.758, 4.953], [13.946, 0.802, 2.437], [11.958, 12.436, 2.857], [10.179, 2.102, 12.145], [10.554, 10.955, 0.965], [1.751, 2.45, 13.114], [8.477, 13.567, 14.906], [0.658, 14.129, 11.172], [3.765, 5.456, 13.958], [0.24, 7.592, 11.824], [4.523, 6.226, 1.494], [13.368, 12.246, 9.068], [2.701, 6.422, 4.408], [5.502, 3.323, 14.528], [4.321, 12.753, 15.203], [15.057, 13.929, 7.785], [7.595, 7.488, 12.677], [5.688, 13.144, 11.902], [11.3, 2.354, 8.092], [8.761, 2.712, 0.981], [6.34, 2.002, 10.331], [15.268, 11.192, 14.29], [1.619, 11.703, 12.094], [4.63, 14.65, 8.278], [8.297, 14.404, 3.99], [4.652, 3.209, 2.117], [4.943, 9.108, 6.254], [2.845, 8.737, 13.47], [14.358, 6.582, 2.695], [3.7, 10.916, 8.486], [6.812, 6.865, 8.492], [12.352, 14.425, 14.294], [12.07, 6.391, 7.679], [14.94, 4.368, 10.443], [3.608, 3.398, 4.94], [6.695, 12.998, 9.34], [2.395, 9.19, 3.617], [8.717, 5.309, 9.727], [0.537, 11.467, 4.705], [7.301, 2.774, 7.058], [10.748, 14.919, 2.848], [2.107, 2.027, 8.177], [12.718, 3.449, 4.156], [12.632, 0.912, 12.177], [12.319, 5.064, 10.07], [0.634, 6.329, 6.223], [5.205, 15.056, 5.604], [10.692, 11.085, 5.927], [9.943, 12.425, 11.703], [0.844, 4.51, 2.148], [2.908, 0.187, 12.162], [10.123, 9.897, 10.515], [10.024, 7.832, 3.401], [5.322, 4.692, 7.159], [8.886, 0.822, 9.894], [12.714, 11.909, 13.2], [6.849, 9.944, 13.713], [0.128, 14.146, 1.141]]}}, "notes_on_the_results": {"why_null": "Values of youngs_modulus_gpa, bulk_modulus_gpa and shear_modulus_gpa that aren't known to be sound are left out."}, "run_times": ["melt and quench on a learned NEP in LAMMPS, and an anneal on PET-MAD-S 1.6, of which only 4 hot melts are used here, 6 runs (97 to 102 atoms): 987 to 1,106 s each on 4 vCPUs (AMD EPYC).", "r²SCAN+rVV10 dynamics in the DFT code, for one of a quench's four stages, 16 runs (97 to 102 atoms): 183 to 274 s each on one H100.", "r²SCAN+rVV10 relaxation, 4 runs (97 to 102 atoms): 409 to 620 s each on 8 vCPUs (Intel Xeon).", "r²SCAN optical spectrum and HSE06 levels in the DFT code, 4 runs (97 to 102 atoms): 216 to 334 s each on 16 vCPUs (AMD EPYC, Intel Xeon).", "r²SCAN+rVV10 elastic constants in the DFT code, with the ions' moves proposed by the learned potential PET-MAD-S 1.6, 4 runs (97 to 102 atoms): 317 to 637 s each on 16 vCPUs (AMD EPYC).", "r²SCAN response to a field in the DFT code, 3 runs (97 to 102 atoms): 32 to 41 s each on one H100.", "r²SCAN+rVV10 force constants in the DFT code, along moves proposed by the learned potential PET-MAD-S 1.6, 3 runs (97 to 102 atoms): 203 to 276 s each on 16 vCPUs (AMD EPYC)."]}